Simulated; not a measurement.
{"formula": "Cs2SeI6", "space_group": "Fm-3m", "property": "relaxed structure and formation energy", "method": {"name": "r²SCAN+rVV10", "program": "dft"}, "notes": ["A learned potential took the relaxation's first steps, and DFT finished it. No distortion of lower symmetry was looked for, except any that an order of spins or orbitals brings, so the crystal may be unstable against one.", "The values with spin–orbit coupling rest on a further run, with no atom moved. All the others leave it out.", "The hull is built from a list of measured and predicted phases of these elements, in the same method. Most of those were relaxed by a learned potential and then loosely by DFT, which in a few left the potential's cell as it was.", "The formation energy is relative to bcc Cs, trigonal Se and solid I₂.", "Our list of phases has no other structure of this formula, so none was compared.", "With spin–orbit coupling a gap in r²SCAN+rVV10 is usually too narrow, so it needn't be nearer the real one than the gap without."], "caution": "Some of these results are doubtful; see the notes after them.", "structure": {"cell": {"a": 11.453}, "sites": [["Cs", "8c", 0.25, 0.25, 0.25], ["Se", "4a", 0, 0, 0], ["I", "24e", 0.2464, 0, 0]], "relaxed_in": "r²SCAN+rVV10", "before_relaxation": {"source": "a calculated one, made by putting other elements into a structure from the Materials Project or the Crystallography Open Database and relaxing it with the learned potential PET-OMat", "space_group": "Fm-3m", "cell": {"a": 11.831}, "sites": [["Cs", "8c", 0.25, 0.25, 0.25], ["Se", "4a", 0, 0, 0], ["I", "24e", 0.2409, 0, 0]]}}, "values": {"formation_energy_eV_per_atom": -0.85, "energy_above_hull_meV_per_atom": 0, "cohesive_energy_eV_per_atom": 2.29, "band_gap_eV": 0.85, "gap_is_direct": false, "least_direct_gap_eV": 1.2, "density_g_per_cm3": 4.89, "volume_Å3_per_atom": 41.73, "magnetic_order": "none", "formation_energy_with_spin_orbit_eV_per_atom": -0.846, "band_gap_with_spin_orbit_eV": 0.66, "least_direct_gap_with_spin_orbit_eV": 0.95, "dimensions_of_bonding": 3, "is_polar": false, "nearest_neighbours_Å": {"Se–I": 2.82, "Cs–I": 4.05}, "neighbours": {"Cs": "12 I at 4.05 Å [CsI₁₂ cuboctahedron]", "Se": "6 I at 2.82 Å [SeI₆ octahedron]", "I": "1 Se at 2.82 Å and 4 Cs at 4.05 Å"}, "lowest_mixture_of_other_formulas": [{"formula": "CsI3", "space_group": "Pnma", "share_of_atoms": 0.889, "formation_energy_eV_per_atom": -0.954, "structure_is_from": "the Materials Project"}, {"formula": "Se", "share_of_atoms": 0.111}], "energy_above_that_mixture_meV_per_atom": -1}, "notes_on_the_results": {"notes": ["The relaxed crystal is itself among the listed phases, one built by analogy with a form of Cs₂TeI₆.", "No moments survive from a start with parallel spins.", "The band gap is indirect, from Γ to L. The least direct gap lies at L.", "At its size, the gap in r²SCAN+rVV10 is typically 20 to 40% too narrow, by our tests, and can be under half the real one."], "on_the_method": {"known_error": "On compounds with a large volume per atom in our tests, it missed measured formation enthalpies by 0.06 eV per atom and volumes by 1.7% on average. Its competing phases and elements may have used any of our builds. Put on one zero, their energies agreed within 0.13 meV per atom in nine of ten, but about one magnetic run in fifty ended in another state."}}, "run_times": {"relaxation_and_ground_state": ["The learned potential PET-MAD, first guess at the structure, which DFT may not use (9 atoms): 20 s on 4 vCPUs (Intel Xeon).", "r²SCAN+rVV10 single point, 2 runs (9 atoms, 3×3×3 k-mesh): 15 s and 18 s (spin-polarised) on 4 vCPUs (Intel Xeon).", "r²SCAN+rVV10 relaxation (9 atoms, 3×3×3 k-mesh, 5 steps): 18 s on 4 vCPUs (Intel Xeon).", "r²SCAN+rVV10 relaxation (9 atoms, 5×5×5 k-mesh, 5 steps): 6 s on 16 vCPUs (AMD EPYC).", "r²SCAN+rVV10 single point with band energies, 3 runs (9 atoms, 4×4×4 k-mesh): from 18 s (bands at 7 k-points) to 38 s (bands at 33 k-points) on 4 vCPUs (Intel Xeon), summing to 76 s.", "r²SCAN+rVV10+SOC single point with band energies, 2 runs (9 atoms, 3×3×3 k-mesh): 8 s (bands at 8 k-points) and 13 s (with a search for the band edges over many further k-points) on 16 vCPUs.", "Together these used 17 vCPU-minutes."]}}